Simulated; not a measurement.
{"subject": "A step of wet etching: the Si–Ge bond of Si(GeH₃)(OH)₂–GeH₃, attacked in water by H₂O₂, as an oxidant, with 2 further water molecules", "context": "The cluster is a free molecule that stands for one site of SiGe, with no lattice to hold it. The etchant is met in peroxide baths. Clusters and etchants are crossed systematically, so this needn't be a workable etch, and one step's rate isn't a film's etch rate.", "cluster_smiles": "O[Si:1](O)([GeH3])[GeH3:2]", "etchant_smiles": "[OH:3][OH:4]", "numbered_atoms": "1 is the centre, 2 leaves it, and 3 or an atom like it attacks, and parts from 4. Protons on N, O, S and halogens are free to move, so the names are of the starting forms.", "total_charge": 0, "method": {"search": "A learned potential (OrbMol-v2), with a correction for the solvent that we fitted to DFT, searched at random for the complexes, intermediates and saddles, with protons passing directly or by way of the other molecules. It kept only paths on which the named etchant breaks the named bond, though a water may bind the centre too, and which leave the cluster's other bonds whole. So an attack by another of the molecules, on another bond or on a capping group may be faster. Most of that search ran on a quicker network that we taught to copy the potential, which then refined the lowest. All structures are closed shells, so no path by way of radicals, or of the solid's own electrons and holes, was searched.", "structures_and_vibrations": "B3LYP-D4 in PySCF, in a C-PCM continuum of water with SMD's radii (but at least 2 Å for metals), then converged the lowest candidates, followed each saddle downhill to both its ends by relaxations in short steps, and gave the vibrations, by differences of its forces. Its basis is def2-SVP on H to F, and def2-TZVP on heavier atoms without the main groups' f functions, with diffuse functions on N, chalcogens and halogens. Every structure, vibration and energy here is from DFT or beyond. ", "energies": "Final energies are single points by PySCF, in the def2-TZVPD basis with density fitting, in SMD's continuum of water at 25 °C, with SMD18's radii for Br and I and at least 2 Å for each metal. Elements past Kr have def2's scalar-relativistic core potentials, and there is no other relativity, no spin–orbit coupling and no counterpoise correction. The second continuum is C-PCM, with 1.2 times the van der Waals radii (1.32 Å for H, and at least 2.4 Å for metals) and no surface tensions. The values in a vacuum are on the same structures. There most ions with two or more negative charges don't bind their last electrons, which only the basis holds in. CCSD(T) is a composite estimate of its basis limit in a vacuum, with ωB97M-V's solvation energy added: Hartree–Fock in quadruple zeta, MP2's correlation extrapolated from triple and quadruple zeta (both by PySCF), and Psi4's DLPNO-CCSD(T) less its local MP2 in triple zeta, with its normal cut-offs, but for a tight one on pairs and looser ones on triples. The bases are jun-cc-pV(n+d)Z for H, B to F and Al to Cl, cc-pwCVnZ for the d block, and aug-cc-pwCVnZ less its highest diffuse shell for the heavier p block, with core potentials from Cu on. The d block's outer cores and the heavier p block's d shells are correlated, and other cores are frozen. On 14 small reactions of ours, the local approximation was 0.014 eV (0.6% of their mean size) from canonical CCSD(T) on average, and at most 0.04 eV (3%), and bound every complex a little too weakly.", "charges_and_bond_orders": "Charges, Wiberg's bond orders (both in intrinsic atomic orbitals) and frontier levels are ωB97M-V's in SMD. Atoms are numbered by their lines in that point's own structure, and angles are in degrees.", "free_energies": "A free energy adds to each method's energy the zero-point and thermal terms of a rigid rotor and harmonic oscillator, with Grimme's free-rotor entropy for soft modes, at 1 mol/L. Each state is the lowest arrangement that was found for it, with no symmetry number or entropy of conformers, so values are for one bond. Changes of conformer and of hydrogen bonds, the moves of protons away from an intermediate's centre or within the reactants' and products' complexes, and a metal's uptake of water are all taken to be fast.", "barriers_and_rates": "The barrier is the largest rise in free energy along the path, from the separate reactants, their complex, or any intermediate that is reached before that rise's top. B3LYP-D4, with estimated thermal terms, judges which minima off the path are so reached. But where such a minimum seemed deep enough to raise the barrier, and its way in lay within about 30 kJ/mol of that top, ωB97M-V at 25 °C settles it for all methods. Every method's barrier is along the path that is lowest by ωB97M-V, which needn't be its own lowest. Rates are Eyring's, with no tunnelling or recrossing. The continuum is that of pure water at 25 °C at every temperature, which is a rough stand-in for a hot or concentrated bath, and its own entropy is counted in the energy. Bringing molecules together costs a gas's entropy here, so a barrier from the separate reactants probably grows too fast with temperature, by roughly 15 kJ/mol in 100 K, and these rates give no reliable activation energy."}, "known_errors": "These calculations missed their check against measurements, in every method. On 31 measured rates of molecules in water, ωB97M-V's barriers are 13 kJ/mol (17%) off on average, which is over a hundredfold in rate. It orders 49 of 53 clearly different pairs of molecules' rates rightly, but its differences are about as far off as the measured ones are large. Against 19 etch rates of Si, Ge and their compounds, each taken as one site's barrier, it's 27 kJ/mol (30%) off, and orders only 16 of 21 clear pairs rightly, so it doesn't predict selectivities. Its 22 activation energies are 30 kJ/mol (51%) too low on average. No molecule tested an oxidation, fluoride's attack on Si, or any bond of Si or Ge but Si–O, and nothing tested HfO₂, ZrO₂, a low-k film or any III–V compound but AlN. For bonds of Ge, ωB97M-V rightly makes SiGe slower than Si in TMAH, but with a barrier 40 kJ/mol (46%) too high. That of Ge in H₂O₂ is 57 (83%) too high, which wrongly makes it slower than Si there, though it really etches far faster. In our oxidations by peroxides, ωB97M-V is on average 14 kJ/mol (about 12% of the barrier) above CCSD(T) at 100 highest saddles whose O–O is over 1.7 Å, by up to 49, but on average level with it at 292 shorter ones. So a barrier with a long O–O is probably too high, and its choice between two mechanisms with unlike O–O lengths is unreliable. The products' complex is the lowest oxidised form that was found, which may lie further steps beyond the last saddle. In our own tests, three new searches in place of the one, with an earlier and less thorough way of following them up, moved 102 barriers by 4 kJ/mol (6%) on average, 13 of them by over 10, and by at most 26. Converging and vibrating the structures again in a triple-zeta basis on every atom moved 21 smaller cases' barriers by 1.2 kJ/mol (1.4%) on average, and by at most 4. The forces leave out the grid's response. Adding it, on a finer grid, moved 34 structures' free energies by 0.3 kJ/mol on average (0.4% of a typical barrier), and by at most 3.", "separate_reactants": {"about": "The zero of every level is the cluster alone at 1 mol/L, and the etchant together with its waters at 1 mol/L, each in the continuum. The etchant's waters are arranged as in a further search, for forms with fewer hydrogen bonds, whose softer vibrations lower the free energy. ", "cluster": {"centre": "Si2", "centre's_charge": 1.14, "centre's_neighbours": [{"atoms": "Si2–Ge5", "group": "GeH₃, which leaves", "length_ang": 2.399, "bond_order": 0.91, "charge": 0.15}, {"atoms": "Si2–O1", "group": "OH", "length_ang": 1.664, "bond_order": 0.75, "charge": -0.91, "hydrogen_bonds_accepted": 0, "angle_from_the_leaving_atom": 110}, {"atoms": "Si2–O3", "group": "OH", "length_ang": 1.664, "bond_order": 0.75, "charge": -0.91, "hydrogen_bonds_accepted": 0, "angle_from_the_leaving_atom": 110}, {"atoms": "Si2–Ge4", "group": "GeH₃", "length_ang": 2.386, "bond_order": 0.94, "charge": 0.19, "angle_from_the_leaving_atom": 115}], "highest_filled_eV": -9.09, "lowest_empty_eV": 0.843}, "etchant_with_its_waters": {"molecules": "H₂O₂ + 2 H₂O", "highest_filled_eV": -10.592, "imaginary_modes_counted_as_real_per_cm": ["34i"]}}, "mechanism": "oxidation in several steps", "lowest_path_found": [{"point": "the reactants' complex", "molecules": "Ge₂SiH₈O₂ + H₂O₂ + 2 H₂O", "free_energy_at_25_C_kJ_per_mol": {"ωB97M-V": 24.5, "PBE0-D3(BJ)": 20.3, "r²SCAN-D4": 17.6, "LC-ωPBE-D3(BJ)": 27.6, "ωB97M-V in C-PCM": 24.8}, "energy_without_thermal_terms_by_ωB97M-V_kJ_per_mol": -43.3, "centre": "Si2", "centre's_charge": 1.13, "centre's_neighbours": [{"atoms": "Si2–Ge5", "group": "GeH₃, which leaves", "length_ang": 2.396, "bond_order": 0.92, "charge": 0.16}, {"atoms": "Si2–O1", "group": "OH", "length_ang": 1.655, "bond_order": 0.78, "charge": -0.92, "hydrogen_bonds_accepted": 0, "angle_from_the_leaving_atom": 111}, {"atoms": "Si2–O3", "group": "OH", "length_ang": 1.666, "bond_order": 0.74, "charge": -0.89, "hydrogen_bonds_accepted": 1, "angle_from_the_leaving_atom": 104}, {"atoms": "Si2–Ge4", "group": "GeH₃", "length_ang": 2.393, "bond_order": 0.93, "charge": 0.18, "angle_from_the_leaving_atom": 115}], "imaginary_modes_counted_as_real_per_cm": ["18i"]}, {"point": "saddle 1", "what": "Between the two ends of its descents, Si2–O6 forms, H18 moves from O6 to O8 and H20 moves from O8 to O3.", "unstable_mode_per_cm": "227i", "that_mode_mostly_changes": ["O3–H20", "O6–H18"], "free_energy_at_25_C_kJ_per_mol": {"ωB97M-V": 108.2, "PBE0-D3(BJ)": 107.5, "r²SCAN-D4": 91.2, "LC-ωPBE-D3(BJ)": 114.6, "ωB97M-V in C-PCM": 107.6}, "energy_without_thermal_terms_by_ωB97M-V_kJ_per_mol": 46.3, "centre": "Si2", "centre's_charge": 1.16, "centre's_neighbours": [{"atoms": "Si2–Ge5", "group": "GeH₃, which leaves", "length_ang": 2.405, "bond_order": 0.89, "charge": 0.15}, {"atoms": "Si2–O1", "group": "OH", "length_ang": 1.743, "bond_order": 0.6, "charge": -0.94, "hydrogen_bonds_accepted": 0, "angle_from_the_leaving_atom": 91}, {"atoms": "Si2–O3", "group": "OH", "length_ang": 1.725, "bond_order": 0.64, "charge": -0.83, "hydrogen_bonds_accepted": 1, "angle_from_the_leaving_atom": 119}, {"atoms": "Si2–Ge4", "group": "GeH₃", "length_ang": 2.419, "bond_order": 0.85, "charge": 0.12, "angle_from_the_leaving_atom": 124}, {"atoms": "Si2–O6", "group": "O(O)", "length_ang": 1.937, "bond_order": 0.41, "charge": -0.53, "hydrogen_bonds_accepted": 1, "angle_from_the_leaving_atom": 90}], "other_changing_bonds": [{"atoms": "O3–H20", "length_ang": 1.404, "bond_order": 0.26}, {"atoms": "O6–H18", "length_ang": 1.528, "bond_order": 0.19}, {"atoms": "O8–H18", "length_ang": 1.043, "bond_order": 0.63}, {"atoms": "O8–H20", "length_ang": 1.081, "bond_order": 0.56}]}, {"point": "intermediate 1", "what": "an adduct", "molecules": "Ge₂SiH₁₀O₄ + 2 H₂O", "free_energy_at_25_C_kJ_per_mol": {"ωB97M-V": 78.6, "PBE0-D3(BJ)": 71.6, "r²SCAN-D4": 56.3, "LC-ωPBE-D3(BJ)": 88.6, "ωB97M-V in C-PCM": 75.5}, "energy_without_thermal_terms_by_ωB97M-V_kJ_per_mol": 7.6, "centre": "Si2", "centre's_charge": 1.21, "centre's_neighbours": [{"atoms": "Si2–Ge5", "group": "GeH₃, which leaves", "length_ang": 2.481, "bond_order": 0.78, "charge": 0.09}, {"atoms": "Si2–O1", "group": "OH₂", "length_ang": 1.903, "bond_order": 0.39, "charge": -0.71, "hydrogen_bonds_accepted": 0, "angle_from_the_leaving_atom": 165}, {"atoms": "Si2–O3", "group": "OH", "length_ang": 1.696, "bond_order": 0.68, "charge": -0.87, "hydrogen_bonds_accepted": 1, "angle_from_the_leaving_atom": 97}, {"atoms": "Si2–Ge4", "group": "GeH₃", "length_ang": 2.404, "bond_order": 0.88, "charge": 0.13, "angle_from_the_leaving_atom": 99}, {"atoms": "Si2–O6", "group": "O(O)", "length_ang": 1.729, "bond_order": 0.66, "charge": -0.54, "hydrogen_bonds_accepted": 0, "angle_from_the_leaving_atom": 81}], "imaginary_modes_counted_as_real_per_cm": ["47i"]}, {"point": "saddle 2", "what": "Between the two ends of its descents, Ge5–O6 forms, Si2–Ge5 breaks, O6–O7 breaks and H10 moves from O1 to O7.", "unstable_mode_per_cm": "425i", "that_mode_mostly_changes": ["O6–O7", "Ge5–O6"], "free_energy_at_25_C_kJ_per_mol": {"ωB97M-V": 94.0, "PBE0-D3(BJ)": 76.6, "r²SCAN-D4": 45.0, "LC-ωPBE-D3(BJ)": 112.5, "ωB97M-V in C-PCM": 90.5}, "energy_without_thermal_terms_by_ωB97M-V_kJ_per_mol": 26.9, "centre": "Si2", "centre's_charge": 1.26, "centre's_neighbours": [{"atoms": "Si2–Ge5", "group": "GeH₃, which leaves", "length_ang": 2.526, "bond_order": 0.67, "charge": 0.12}, {"atoms": "Si2–O1", "group": "OH₂", "length_ang": 1.841, "bond_order": 0.43, "charge": -0.72, "hydrogen_bonds_accepted": 0, "angle_from_the_leaving_atom": 161}, {"atoms": "Si2–O3", "group": "OH", "length_ang": 1.69, "bond_order": 0.68, "charge": -0.87, "hydrogen_bonds_accepted": 1, "angle_from_the_leaving_atom": 97}, {"atoms": "Si2–Ge4", "group": "GeH₃", "length_ang": 2.4, "bond_order": 0.88, "charge": 0.12, "angle_from_the_leaving_atom": 98}, {"atoms": "Si2–O6", "group": "O(O)", "length_ang": 1.7, "bond_order": 0.69, "charge": -0.56, "hydrogen_bonds_accepted": 0, "angle_from_the_leaving_atom": 73}], "other_changing_bonds": [{"atoms": "Ge5–O6", "length_ang": 2.61, "bond_order": 0.14}, {"atoms": "O6–O7", "length_ang": 1.626, "bond_order": 0.81}]}, {"point": "the products' complex", "molecules": "Ge₂SiH₈O₃ + 3 H₂O", "free_energy_at_25_C_kJ_per_mol": {"ωB97M-V": -451.6, "PBE0-D3(BJ)": -434.9, "r²SCAN-D4": -447.7, "LC-ωPBE-D3(BJ)": -443.0, "ωB97M-V in C-PCM": -452.1}, "energy_without_thermal_terms_by_ωB97M-V_kJ_per_mol": -522.0, "centre": "Si2", "centre's_charge": 1.53, "centre's_neighbours": [{"atoms": "Si2–Ge5", "group": "GeH₃(O), which leaves", "length_ang": 3.161, "bond_order": 0, "charge": 0.82}, {"atoms": "Si2–O1", "group": "OH", "length_ang": 1.644, "bond_order": 0.78, "charge": -0.92, "hydrogen_bonds_accepted": 0}, {"atoms": "Si2–O3", "group": "OH", "length_ang": 1.646, "bond_order": 0.77, "charge": -0.94, "hydrogen_bonds_accepted": 0}, {"atoms": "Si2–Ge4", "group": "GeH₃", "length_ang": 2.377, "bond_order": 0.91, "charge": 0.16}, {"atoms": "Si2–O6", "group": "O(Ge)", "length_ang": 1.652, "bond_order": 0.72, "charge": -0.97, "hydrogen_bonds_accepted": 1}]}], "barrier": {"at_25_C_kJ_per_mol": {"ωB97M-V": 108.2, "PBE0-D3(BJ)": 107.5, "r²SCAN-D4": 91.2, "LC-ωPBE-D3(BJ)": 114.6, "ωB97M-V in C-PCM": 107.6}, "range_over_the_methods_kJ_per_mol": 23.4, "that_range_as_percent_of_ωB97M-V's_barrier": 22, "by_ωB97M-V_it_runs": "from the separate reactants to saddle 1", "its_parts_by_ωB97M-V_kJ_per_mol": {"energy_in_a_vacuum": 17.9, "the_continuum": 28.3, "zero_point_energy": 3.1, "thermal_enthalpy": -5.0, "minus_T_times_entropy": 63.8}, "the_same_rise_by_the_structures'_B3LYP-D4_kJ_per_mol": 111.4}, "rates": [{"celsius": 25, "barrier_by_ωB97M-V_kJ_per_mol": 108.2, "log10_of_the_rate_per_second_with_1_mol_per_L_of_etchant": {"ωB97M-V": -6.2, "PBE0-D3(BJ)": -6.0, "r²SCAN-D4": -3.2, "LC-ωPBE-D3(BJ)": -7.3, "ωB97M-V in C-PCM": -6.1}, "log10_of_the_dilute_rate_constant_from_the_separate_reactants_by_ωB97M-V_L_per_mol_s": -6.2}, {"celsius": 80, "barrier_by_ωB97M-V_kJ_per_mol": 120.0, "log10_of_the_rate_per_second_with_1_mol_per_L_of_etchant": {"ωB97M-V": -4.9, "PBE0-D3(BJ)": -4.8, "r²SCAN-D4": -2.4, "LC-ωPBE-D3(BJ)": -5.8, "ωB97M-V in C-PCM": -4.8}}], "another_path": {"mechanism": "oxidation in one step", "points": ["the reactants' complex", {"point": "saddle 3", "what": "Between the two ends of its descents, Si2–O6 forms, Ge5–O6 forms, Si2–Ge5 breaks, O6–O7 breaks, H11 moves from O3 to O7 and H18 moves from O6 to O9.", "unstable_mode_per_cm": "482i", "that_mode_mostly_changes": ["O6–O7", "Ge5–O6"], "free_energy_at_25_C_kJ_per_mol": {"ωB97M-V": 113.5, "PBE0-D3(BJ)": 92.5, "r²SCAN-D4": 52.1, "LC-ωPBE-D3(BJ)": 138.1, "ωB97M-V in C-PCM": 118.1}, "energy_without_thermal_terms_by_ωB97M-V_kJ_per_mol": 50.4, "centre": "Si2", "centre's_charge": 1.33, "centre's_neighbours": [{"atoms": "Si2–Ge5", "group": "GeH₃, which leaves", "length_ang": 2.534, "bond_order": 0.64, "charge": 0.13}, {"atoms": "Si2–O1", "group": "OH", "length_ang": 1.697, "bond_order": 0.66, "charge": -0.87, "hydrogen_bonds_accepted": 1, "angle_from_the_leaving_atom": 117}, {"atoms": "Si2–O3", "group": "OH", "length_ang": 1.679, "bond_order": 0.71, "charge": -0.92, "hydrogen_bonds_accepted": 0, "angle_from_the_leaving_atom": 130}, {"atoms": "Si2–Ge4", "group": "GeH₃", "length_ang": 2.472, "bond_order": 0.77, "charge": 0.06, "angle_from_the_leaving_atom": 90}, {"atoms": "Si2–O6", "group": "O(O)", "length_ang": 1.753, "bond_order": 0.54, "charge": -0.55, "hydrogen_bonds_accepted": 1, "angle_from_the_leaving_atom": 72}], "other_changing_bonds": [{"atoms": "Ge5–O6", "length_ang": 2.584, "bond_order": 0.17}, {"atoms": "O6–O7", "length_ang": 1.662, "bond_order": 0.78}, {"atoms": "O6–H18", "length_ang": 1.498, "bond_order": 0.19}, {"atoms": "O9–H18", "length_ang": 1.04, "bond_order": 0.64}], "other_imaginary_modes_counted_as_real_per_cm": ["4i"]}, "the products' complex"], "barrier_at_25_C_kJ_per_mol": {"ωB97M-V": 113.5, "PBE0-D3(BJ)": 92.5, "r²SCAN-D4": 52.1, "LC-ωPBE-D3(BJ)": 138.1, "ωB97M-V in C-PCM": 118.1}}, "net_reaction": {"about": "That bond's reaction with the neutral reagent, between separate molecules in the continuum with no explicit water, each at 1 mol/L but for water, which is pure. The path's own products may differ from these, as by taking up water. Against eight measured equilibria, ωB97M-V's net reactions are 28 kJ/mol (109%) too favourable for the four in which HF replaces a borate's OH, and 6 (47%) off on average for the rest.", "smiles": "OO + O[Si](O)([GeH3])[GeH3] >> O + O[Si](O)([GeH3])[O][GeH3]", "free_energy_at_25_C_kJ_per_mol": {"ωB97M-V": -470.1, "PBE0-D3(BJ)": -449.2, "r²SCAN-D4": -461.9, "LC-ωPBE-D3(BJ)": -463.4, "CCSD(T)": -476.9, "ωB97M-V in C-PCM": -467.3}, "energy_without_thermal_terms_by_ωB97M-V_kJ_per_mol": -485.3}, "other_saddles_or_held_points": {"about": "These are the structures' own B3LYP-D4 energies, with no thermal terms, above the reactants' complex. None is on the paths above.", "list": [{"between": ["an adduct", "a side reaction's product"], "is_a_saddle": true, "energy_kJ_per_mol": 69.7, "changing_bonds_ang": ["O–H 1.55", "O–H 1.02", "O–H 1.26", "O–H 1.17"]}, {"between": ["the reactants' complex", "an adduct"], "is_a_saddle": true, "energy_kJ_per_mol": 70.3, "changing_bonds_ang": ["Si–O 1.83", "O–H 1.60", "O–H 1.18", "O–H 1.24"]}]}, "starts_in_the_search": 9047, "series": ["Si–GeH₃, with OH or GeH₃ on the centre, in which what changes is the number of GeH₃ groups on the centre", "Si(GeH₃)–GeH₃, with H or OH on the centre, in which what changes is the number of OH groups on the centre", "Si(GeH₃)–GeH₃, with OH or F on the centre, in which what changes is the number of F groups on the centre", "M(OH)₂ with two M′H₃ groups, one of which leaves, in which what changes is the elements M and M′", "Si(GeH₃)(OH)₂–GeH₃ with each etchant"], "structures_ang": {"the separate cluster": ["O -1.335 -1.035 1.150", "Si -0.541 0.064 0.185", "O -1.574 1.255 -0.349", "Ge 1.015 1.164 1.622", "Ge 0.428 -1.064 -1.697", "H -1.884 -1.717 0.731", "H -2.167 1.060 -1.092", "H 0.290 1.842 2.804", "H 2.030 0.153 2.190", "H 1.793 2.245 0.845", "H 1.190 -0.071 -2.600", "H 1.421 -2.152 -1.238", "H -0.665 -1.744 -2.552"], "the reactants' complex": ["O 1.333 0.707 -0.337", "Si -0.036 0.188 -1.109", "O -1.354 0.298 -0.097", "Ge -0.295 1.632 -3.000", "Ge 0.122 -2.143 -1.636", "O -0.504 -0.284 2.946", "O -1.299 -1.221 2.192", "O -1.419 2.140 1.854", "O 1.907 -0.883 1.828", "H 1.630 0.171 0.438", "H -1.439 1.120 0.459", "H 0.920 1.536 -3.948", "H -1.555 1.249 -3.806", "H -0.442 3.105 -2.558", "H -1.221 -2.712 -2.142", "H 1.183 -2.392 -2.729", "H 0.538 -2.948 -0.383", "H 0.418 -0.488 2.636", "H -1.397 -0.763 1.318", "H -0.730 2.821 1.806", "H -1.025 1.414 2.388", "H 1.942 -1.813 1.549", "H 2.723 -0.735 2.333"], "saddle 1": ["O 0.547 0.611 1.903", "Si -0.169 0.448 0.322", "O 0.548 -1.081 -0.029", "Ge 0.946 2.370 -0.633", "Ge -2.375 0.514 1.280", "O -0.942 0.356 -1.452", "O -2.011 -0.640 -1.555", "O 0.836 -1.079 -2.440", "O 2.231 -2.179 1.787", "H 1.516 0.647 1.927", "H 1.149 -1.469 0.660", "H 1.140 2.383 -2.169", "H 2.359 2.543 -0.014", "H 0.177 3.672 -0.291", "H -2.396 1.347 2.587", "H -3.454 1.137 0.361", "H -2.899 -0.890 1.675", "H 0.067 -0.384 -2.329", "H -2.778 -0.082 -1.770", "H 0.864 -1.294 -1.380", "H 0.480 -1.854 -2.911", "H 1.957 -1.927 2.684", "H 2.207 -3.149 1.787"], "intermediate 1": ["O 0.050 -0.852 1.363", "Si 0.056 0.744 0.327", "O -1.583 0.384 0.074", "Ge 1.579 -0.137 -1.312", "Ge -0.039 3.095 -0.457", "O 0.796 1.524 1.681", "O 1.467 0.703 2.734", "O -2.459 -2.042 -0.934", "O -0.320 -3.150 0.287", "H -0.036 -1.783 0.941", "H -2.079 1.068 -0.400", "H 1.508 0.671 -2.629", "H 3.036 -0.026 -0.801", "H 1.340 -1.622 -1.671", "H -0.700 4.129 0.495", "H -0.830 3.217 -1.794", "H 1.372 3.661 -0.771", "H -1.134 -2.895 -0.223", "H 2.405 0.877 2.533", "H -3.316 -2.267 -0.540", "H -2.228 -1.157 -0.563", "H 0.361 -3.312 -0.385", "H 0.756 -0.831 2.044"], "saddle 2": ["O -0.079 -0.880 1.392", "Si -0.082 0.662 0.386", "O -1.664 0.281 -0.069", "Ge 1.574 -0.012 -1.216", "Ge -0.177 3.106 -0.245", "O 0.449 1.536 1.744", "O 1.034 0.683 2.998", "O -2.201 -2.235 -1.141", "O -0.142 -3.179 0.324", "H 0.500 -0.751 2.186", "H -2.113 0.941 -0.618", "H 1.617 -1.536 -1.475", "H 1.331 0.681 -2.576", "H 2.982 0.414 -0.740", "H -0.944 4.065 0.701", "H -0.896 3.212 -1.624", "H 1.232 3.716 -0.453", "H -0.882 -2.969 -0.308", "H 1.977 0.905 2.895", "H -2.067 -1.314 -0.816", "H -2.056 -2.187 -2.099", "H 0.642 -3.305 -0.234", "H -0.034 -1.832 0.988"], "the products' complex": ["O 1.617 0.593 0.980", "Si 0.260 1.166 0.250", "O -1.050 1.104 1.244", "Ge 0.635 3.438 -0.341", "Ge -1.523 0.100 -2.132", "O -0.023 0.230 -1.081", "O -1.364 -1.386 2.278", "O 1.230 -2.052 1.603", "O 1.223 -2.266 -1.094", "H 1.598 -0.345 1.295", "H -1.258 0.215 1.640", "H 0.964 4.300 0.897", "H -0.610 4.043 -1.021", "H 1.814 3.557 -1.328", "H -2.059 1.528 -2.307", "H -2.501 -0.814 -1.382", "H -1.004 -0.518 -3.434", "H 0.581 -2.872 -1.495", "H -1.977 -1.935 1.765", "H 1.841 -2.630 2.084", "H -0.469 -1.754 2.088", "H 1.268 -2.327 0.650", "H 0.806 -1.375 -1.159"], "saddle 3": ["O -0.850 0.611 -1.162", "Si -0.654 0.580 0.523", "O -2.123 0.561 1.337", "Ge -0.373 3.001 0.934", "Ge 1.691 0.178 1.396", "O -0.390 -1.150 0.635", "O -1.737 -2.067 0.304", "O 0.305 -1.031 -2.931", "O 0.989 -2.470 -1.032", "H -1.090 1.468 -1.545", "H -2.523 -0.328 1.342", "H -1.669 3.836 0.723", "H 0.084 3.316 2.385", "H 0.698 3.662 0.023", "H 2.537 1.398 0.938", "H 1.612 0.251 2.942", "H 2.522 -1.083 1.049", "H 0.476 -1.946 -0.294", "H -1.651 -2.680 1.054", "H -0.368 -1.447 -3.494", "H -0.181 -0.374 -2.359", "H 1.940 -2.358 -0.849", "H 0.754 -1.926 -1.919"]}, "run_times": ["search by a learned potential (OrbMol-v2) plus a model of solvation, 4 runs (10 to 23 atoms): 92 to 1,070 s each on 16 vCPUs (AMD EPYC, Intel Xeon).", "convergence of saddles, with the descents to their ends, by B3LYP-D4 in C-PCM water, in PySCF, 5 runs (23 atoms): 673 to 1,107 s each on 8 vCPUs (AMD EPYC, Intel Xeon).", "relaxation of the lowest candidates by B3LYP-D4 in C-PCM water, in PySCF, 3 runs (23 atoms): 372 to 495 s each on 8 vCPUs (AMD EPYC, Intel Xeon).", "vibrations by B3LYP-D4 in C-PCM water, in PySCF, 8 runs (13 to 23 atoms): 135 to 894 s each on 16 vCPUs (AMD EPYC, Intel Xeon).", "def2-TZVPD single points in PySCF, in four functionals in SMD water, and in ωB97M-V also in C-PCM and a vacuum, 11 runs (3 to 23 atoms): 18 to 965 s each on 4 vCPUs (AMD EPYC, Intel Xeon).", "relaxation of the lowest candidates by B3LYP-D4 in C-PCM water, in PySCF, 5 runs (3 to 14 atoms): 17 to 197 s each on 4 vCPUs (AMD EPYC).", "vibrations by B3LYP-D4 in C-PCM water, in PySCF, 3 runs (3 to 10 atoms): 7 to 85 s each on 4 vCPUs (AMD EPYC).", "search by a learned potential (OrbMol-v2) plus a model of solvation, 2 runs (3 to 4 atoms): 10 to 60 s each on 4 vCPUs (AMD EPYC)."]}